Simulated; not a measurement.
{"series": "Mg in Ge", "what_changes": "the dopant's concentration, and with it the shape of its ordered array", "about": "These values are gathered from the members' own records, and the series may have further members that aren't given here. A pair of members is compared in the methods that have both. The methods disagree on it if two put it in opposite orders, each by more than any stated margin, and it's otherwise too close to tell if one is within that margin. Signs are counted likewise. A percentage is null where the mean size is within the margin. Agreement between methods doesn't show that they're right.", "quantities": [{"quantity": "free electrons for each dopant, with holes negative", "methods_and_checks": ["Plane-wave PAW calculations in VASP 6.6.1 (our patched build) of ordered supercells with the undoped lattice, on r²SCAN's structures (with rVV10 in a layered host), with no spin–orbit coupling. Our own script unfolds their bands onto the host's."], "members": [{"member": "0.781% of the Ge sites (3.4×10²⁰ cm⁻³)", "note": "In r²SCAN and TASK the undoped host has a valley further into the gap than the edge that is followed. In r²SCAN and TASK it mixes so much with the band that its mass is rough.", "r²SCAN": -2.0, "TASK": -2.0, "LAK": -2.0}, {"member": "1.56% of the Ge sites (6.8×10²⁰ cm⁻³)", "note": "In HSE06, r²SCAN, TASK and LAK its effect on the Fermi level is uncertain. In HSE06, r²SCAN and TASK the undoped host has a valley further into the gap than the edge that is followed. In HSE06, r²SCAN, TASK and LAK it mixes so much with the band that its mass is rough.", "HSE06": -2.0, "r²SCAN": -2.0, "TASK": -2.0, "LAK": -2.0}, {"member": "3.12% of the Ge sites (1.4×10²¹ cm⁻³)", "note": "In HSE06, r²SCAN and TASK the undoped host has a valley further into the gap than the edge that is followed.", "HSE06": -2.0, "r²SCAN": -2.0, "TASK": -2.0, "LAK": -2.0}], "agreement": {"margin": 0.15, "all methods": {"on_each_member's_sign": {"agree": 3, "disagree": 0}, "on_each_pair's_order": {"agree": 0, "disagree": 0, "too_close_to_tell": 3}}, "TASK against r²SCAN": {"on_each_member's_sign": {"agree": 3, "disagree": 0}, "on_each_pair's_order": {"agree": 0, "disagree": 0, "too_close_to_tell": 3}, "mean_difference": 0.0, "mean_absolute_difference_as_percent_of_the_mean_size": 0.0, "mean_absolute_difference_in_changes_between_members_as_percent_of_their_mean_size": null}, "LAK against r²SCAN": {"on_each_member's_sign": {"agree": 3, "disagree": 0}, "on_each_pair's_order": {"agree": 0, "disagree": 0, "too_close_to_tell": 3}, "mean_difference": 0.0, "mean_absolute_difference_as_percent_of_the_mean_size": 0.0, "mean_absolute_difference_in_changes_between_members_as_percent_of_their_mean_size": null}, "HSE06 against r²SCAN": {"on_each_member's_sign": {"agree": 2, "disagree": 0}, "on_each_pair's_order": {"agree": 0, "disagree": 0, "too_close_to_tell": 1}, "mean_difference": 0.0, "mean_absolute_difference_as_percent_of_the_mean_size": 0.0, "mean_absolute_difference_in_changes_between_members_as_percent_of_their_mean_size": null}}}, {"quantity": "the change in the gap between the host's band edges, at the undoped lattice, in eV", "methods_and_checks": ["Plane-wave PAW calculations in VASP 6.6.1 (our patched build) of ordered supercells with the undoped lattice, on r²SCAN's structures (with rVV10 in a layered host), with no spin–orbit coupling. Our own script unfolds their bands onto the host's. None of these functionals has the carriers' dynamical screening, which narrows a real doped crystal's gap, and only the hybrid has part of their exchange. The gap's narrowing by carriers missed our check: for Si in β-Ga₂O₃ and Zn in GaAs, HSE06 gave only about 12% of that inferred from measurements, and the meta-GGAs about 5%. It missed our check on the differences between one host's dopants. The array's shape matters. For 147 dopants in two shapes of cell, scaled to one concentration, r²SCAN's change of gap differed by a median of 0.012 eV (28% of it), and for one in ten by over 0.04 eV, or more than its own size. The edges are the host's own, at Γ and at L, and each is the mean of any states that the dopant splits, at one k-point of the cell. Its own states, a split-off one or another valley may lie further into the gap."], "members": [{"member": "0.781% of the Ge sites (3.4×10²⁰ cm⁻³)", "note": "In r²SCAN and TASK the undoped host has a valley further into the gap than the edge that is followed. In r²SCAN and TASK it mixes so much with the band that its mass is rough.", "r²SCAN": -0.1, "TASK": -0.11, "LAK": -0.117}, {"member": "1.56% of the Ge sites (6.8×10²⁰ cm⁻³)", "note": "In HSE06, r²SCAN, TASK and LAK its effect on the Fermi level is uncertain. In HSE06, r²SCAN and TASK the undoped host has a valley further into the gap than the edge that is followed. In HSE06, r²SCAN, TASK and LAK it mixes so much with the band that its mass is rough.", "HSE06": -0.185, "r²SCAN": -0.127, "TASK": -0.135, "LAK": -0.15}, {"member": "3.12% of the Ge sites (1.4×10²¹ cm⁻³)", "note": "In HSE06, r²SCAN and TASK the undoped host has a valley further into the gap than the edge that is followed.", "HSE06": -0.241, "r²SCAN": -0.179, "TASK": -0.198, "LAK": -0.214}], "agreement": {"margin": 0.01, "all methods": {"on_each_member's_sign": {"agree": 3, "disagree": 0}, "on_each_pair's_order": {"agree": 3, "disagree": 0}}, "TASK against r²SCAN": {"on_each_member's_sign": {"agree": 3, "disagree": 0}, "on_each_pair's_order": {"agree": 3, "disagree": 0}, "mean_difference": -0.0123, "mean_absolute_difference_as_percent_of_the_mean_size": 9.1, "mean_absolute_difference_in_changes_between_members_as_percent_of_their_mean_size": 13.9}, "LAK against r²SCAN": {"on_each_member's_sign": {"agree": 3, "disagree": 0}, "on_each_pair's_order": {"agree": 3, "disagree": 0}, "mean_difference": -0.025, "mean_absolute_difference_as_percent_of_the_mean_size": 18.5, "mean_absolute_difference_in_changes_between_members_as_percent_of_their_mean_size": 22.8}, "HSE06 against r²SCAN": {"on_each_member's_sign": {"agree": 2, "disagree": 0}, "on_each_pair's_order": {"agree": 1, "disagree": 0}, "mean_difference": -0.06, "mean_absolute_difference_as_percent_of_the_mean_size": 39.2, "mean_absolute_difference_in_changes_between_members_as_percent_of_their_mean_size": 7.7}}}, {"quantity": "the change in the gap once the lattice is free, in eV", "methods_and_checks": ["Plane-wave PAW calculations in VASP 6.6.1 (our patched build) of ordered supercells with the undoped lattice, on r²SCAN's structures (with rVV10 in a layered host), with no spin–orbit coupling. Our own script unfolds their bands onto the host's. None of these functionals has the carriers' dynamical screening, which narrows a real doped crystal's gap, and only the hybrid has part of their exchange. The gap's narrowing by carriers missed our check: for Si in β-Ga₂O₃ and Zn in GaAs, HSE06 gave only about 12% of that inferred from measurements, and the meta-GGAs about 5%. It missed our check on the differences between one host's dopants. The array's shape matters. For 147 dopants in two shapes of cell, scaled to one concentration, r²SCAN's change of gap differed by a median of 0.012 eV (28% of it), and for one in ten by over 0.04 eV, or more than its own size. The edges are the host's own, at Γ and at L, and each is the mean of any states that the dopant splits, at one k-point of the cell. Its own states, a split-off one or another valley may lie further into the gap. To that is added the undoped host's change of gap, in r²SCAN, under the strain that would free the doped cell."], "members": [{"member": "0.781% of the Ge sites (3.4×10²⁰ cm⁻³)", "note": "In r²SCAN and TASK the undoped host has a valley further into the gap than the edge that is followed. In r²SCAN and TASK it mixes so much with the band that its mass is rough.", "r²SCAN": -0.111, "TASK": -0.121, "LAK": -0.128}, {"member": "1.56% of the Ge sites (6.8×10²⁰ cm⁻³)", "note": "In HSE06, r²SCAN, TASK and LAK its effect on the Fermi level is uncertain. In HSE06, r²SCAN and TASK the undoped host has a valley further into the gap than the edge that is followed. In HSE06, r²SCAN, TASK and LAK it mixes so much with the band that its mass is rough.", "HSE06": -0.208, "r²SCAN": -0.149, "TASK": -0.157, "LAK": -0.173}, {"member": "3.12% of the Ge sites (1.4×10²¹ cm⁻³)", "note": "In HSE06, r²SCAN and TASK the undoped host has a valley further into the gap than the edge that is followed.", "HSE06": -0.285, "r²SCAN": -0.223, "TASK": -0.242, "LAK": -0.258}], "agreement": {"margin": 0.01, "all methods": {"on_each_member's_sign": {"agree": 3, "disagree": 0}, "on_each_pair's_order": {"agree": 3, "disagree": 0}}, "TASK against r²SCAN": {"on_each_member's_sign": {"agree": 3, "disagree": 0}, "on_each_pair's_order": {"agree": 3, "disagree": 0}, "mean_difference": -0.0123, "mean_absolute_difference_as_percent_of_the_mean_size": 7.7, "mean_absolute_difference_in_changes_between_members_as_percent_of_their_mean_size": 9.8}, "LAK against r²SCAN": {"on_each_member's_sign": {"agree": 3, "disagree": 0}, "on_each_pair's_order": {"agree": 3, "disagree": 0}, "mean_difference": -0.0253, "mean_absolute_difference_as_percent_of_the_mean_size": 15.7, "mean_absolute_difference_in_changes_between_members_as_percent_of_their_mean_size": 16.1}, "HSE06 against r²SCAN": {"on_each_member's_sign": {"agree": 2, "disagree": 0}, "on_each_pair's_order": {"agree": 1, "disagree": 0}, "mean_difference": -0.0605, "mean_absolute_difference_as_percent_of_the_mean_size": 32.5, "mean_absolute_difference_in_changes_between_members_as_percent_of_their_mean_size": 4.1}}}, {"quantity": "the Fermi level's depth into the valence band, in eV", "methods_and_checks": ["Plane-wave PAW calculations in VASP 6.6.1 (our patched build) of ordered supercells with the undoped lattice, on r²SCAN's structures (with rVV10 in a layered host), with no spin–orbit coupling. Our own script unfolds their bands onto the host's. The rise of the absorption edge, or of the Fermi level over the valence edge, missed our check: for 10 donors in oxides and GaN, HSE06's was always above the measured one, by a median of 0.24 eV, or 82%, and the meta-GGAs' by 0.23 to 0.29 eV. It had the right order in 39 of the 41 pairs of one lab's samples that differ by over 0.05 eV. Between two shapes of cell, for 120 donors and acceptors in r²SCAN, the dopant's effect on the Fermi level differed by a median of 0.006 eV (2% of its depth), and for one in ten by over 0.04 eV (9%). Its effect on the mass differed by under 4% of the mass for nine in ten."], "members": [{"member": "0.781% of the Ge sites (3.4×10²⁰ cm⁻³)", "note": "In r²SCAN and TASK the undoped host has a valley further into the gap than the edge that is followed. In r²SCAN and TASK it mixes so much with the band that its mass is rough.", "r²SCAN": 0.254, "TASK": 0.278}, {"member": "1.56% of the Ge sites (6.8×10²⁰ cm⁻³)", "note": "In HSE06, r²SCAN, TASK and LAK its effect on the Fermi level is uncertain. In HSE06, r²SCAN and TASK the undoped host has a valley further into the gap than the edge that is followed. In HSE06, r²SCAN, TASK and LAK it mixes so much with the band that its mass is rough.", "HSE06": 0.403, "r²SCAN": 0.403, "TASK": 0.439, "LAK": 0.388}], "agreement": {"margin": 0.03, "all methods": {"on_each_member's_sign": {"agree": 2, "disagree": 0}, "on_each_pair's_order": {"agree": 1, "disagree": 0}}, "TASK against r²SCAN": {"on_each_member's_sign": {"agree": 2, "disagree": 0}, "on_each_pair's_order": {"agree": 1, "disagree": 0}, "mean_difference": 0.03, "mean_absolute_difference_as_percent_of_the_mean_size": 9.1, "mean_absolute_difference_in_changes_between_members_as_percent_of_their_mean_size": 8.1}}}, {"quantity": "the holes' optical mass, in free electron masses", "methods_and_checks": ["Plane-wave PAW calculations in VASP 6.6.1 (our patched build) of ordered supercells with the undoped lattice, on r²SCAN's structures (with rVV10 in a layered host), with no spin–orbit coupling. Our own script unfolds their bands onto the host's. The masses missed our check against measured plasma energies: for 10 pairs of host and dopant, HSE06's median error was 32%, and the meta-GGAs' 19 to 34%. In HSE06, Mo in In₂O₃ got no mass, and counts as a miss. P in Ge was within 1%, Sn in In₂O₃ about 10% too light, C in GaAs 45% too heavy, and Nb in SrTiO₃ 65% too light. Two labs' masses for Al in ZnO themselves differ by a factor of 1.8. Between two shapes of cell, for 120 donors and acceptors in r²SCAN, the dopant's effect on the Fermi level differed by a median of 0.006 eV (2% of its depth), and for one in ten by over 0.04 eV (9%). Its effect on the mass differed by under 4% of the mass for nine in ten."], "members": [{"member": "0.781% of the Ge sites (3.4×10²⁰ cm⁻³)", "note": "In r²SCAN and TASK the undoped host has a valley further into the gap than the edge that is followed. In r²SCAN and TASK it mixes so much with the band that its mass is rough.", "r²SCAN": 0.336, "TASK": 0.32}, {"member": "1.56% of the Ge sites (6.8×10²⁰ cm⁻³)", "note": "In HSE06, r²SCAN, TASK and LAK its effect on the Fermi level is uncertain. In HSE06, r²SCAN and TASK the undoped host has a valley further into the gap than the edge that is followed. In HSE06, r²SCAN, TASK and LAK it mixes so much with the band that its mass is rough.", "HSE06": 0.349, "r²SCAN": 0.355, "TASK": 0.34, "LAK": 0.374}], "agreement": {"margin": 0.03, "all methods": {"on_each_member's_sign": {"agree": 2, "disagree": 0}, "on_each_pair's_order": {"agree": 0, "disagree": 0, "too_close_to_tell": 1}}, "TASK against r²SCAN": {"on_each_member's_sign": {"agree": 2, "disagree": 0}, "on_each_pair's_order": {"agree": 0, "disagree": 0, "too_close_to_tell": 1}, "mean_difference": -0.0155, "mean_absolute_difference_as_percent_of_the_mean_size": 4.5, "mean_absolute_difference_in_changes_between_members_as_percent_of_their_mean_size": null}}}, {"quantity": "the holes' optical mass over that of the undoped host's rigid bands with as many, less one, in %", "methods_and_checks": ["Plane-wave PAW calculations in VASP 6.6.1 (our patched build) of ordered supercells with the undoped lattice, on r²SCAN's structures (with rVV10 in a layered host), with no spin–orbit coupling. Our own script unfolds their bands onto the host's. Between two shapes of cell, for 120 donors and acceptors in r²SCAN, the dopant's effect on the Fermi level differed by a median of 0.006 eV (2% of its depth), and for one in ten by over 0.04 eV (9%). Its effect on the mass differed by under 4% of the mass for nine in ten."], "members": [{"member": "0.781% of the Ge sites (3.4×10²⁰ cm⁻³)", "note": "In r²SCAN and TASK the undoped host has a valley further into the gap than the edge that is followed. In r²SCAN and TASK it mixes so much with the band that its mass is rough.", "r²SCAN": 19.0, "TASK": 22.0}, {"member": "1.56% of the Ge sites (6.8×10²⁰ cm⁻³)", "note": "In HSE06, r²SCAN, TASK and LAK its effect on the Fermi level is uncertain. In HSE06, r²SCAN and TASK the undoped host has a valley further into the gap than the edge that is followed. In HSE06, r²SCAN, TASK and LAK it mixes so much with the band that its mass is rough.", "HSE06": 11.0, "r²SCAN": 14.0, "TASK": 16.0, "LAK": 16.0}], "agreement": {"margin": 8.0, "all methods": {"on_each_member's_sign": {"agree": 2, "disagree": 0}, "on_each_pair's_order": {"agree": 0, "disagree": 0, "too_close_to_tell": 1}}, "TASK against r²SCAN": {"on_each_member's_sign": {"agree": 2, "disagree": 0}, "on_each_pair's_order": {"agree": 0, "disagree": 0, "too_close_to_tell": 1}, "mean_difference": 2.5, "mean_absolute_difference_as_percent_of_the_mean_size": 15.2, "mean_absolute_difference_in_changes_between_members_as_percent_of_their_mean_size": null}}}, {"quantity": "the lattice's mean linear strain over the dopants' density, in Å³", "methods_and_checks": ["r²SCAN in VASP 6.6.1 (our patched build): the stress of an ordered supercell, relaxed at the undoped lattice, over the host's stiffness. Against measured lattices, for 17 dopants in Si, Ge, diamond, GaAs, GaSb and two oxides, the median error in the strain over the dopants' density was 0.25 Å³, or 9%, with every sign right, which passed our check. In those oxides, Nb's in SrTiO₃ was 1% too large, and Sn's in In₂O₃ 37% too small. It has no layered host."], "members": [{"member": "0.781% of the Ge sites (3.4×10²⁰ cm⁻³)", "note": "In r²SCAN and TASK the undoped host has a valley further into the gap than the edge that is followed. In r²SCAN and TASK it mixes so much with the band that its mass is rough.", "r²SCAN": 3.26}, {"member": "1.56% of the Ge sites (6.8×10²⁰ cm⁻³)", "note": "In HSE06, r²SCAN, TASK and LAK its effect on the Fermi level is uncertain. In HSE06, r²SCAN and TASK the undoped host has a valley further into the gap than the edge that is followed. In HSE06, r²SCAN, TASK and LAK it mixes so much with the band that its mass is rough.", "r²SCAN": 3.26}, {"member": "3.12% of the Ge sites (1.4×10²¹ cm⁻³)", "note": "In HSE06, r²SCAN and TASK the undoped host has a valley further into the gap than the edge that is followed.", "r²SCAN": 3.17}]}]}